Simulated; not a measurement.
{"material": "amorphous Al₄₉Y₂₉Hf₂₂ oxide", "family": "amorphous high-κ oxides", "design": {"base": "Al", "second": "Y", "second_percent": 29, "third": "Hf", "third_percent": 22, "fourth": null, "fourth_percent": 0, "nitrogen": 0}, "nominal_atomic_percent": {"Al": 18.77, "Hf": 8.43, "O": 61.69, "Y": 11.11}, "method": "One cell of this glass, which learned potentials quenched from the melt and DFT then relaxed. One cell's values scatter about the glass's. Springs kept the hot anions from pairing. So fast a quench leaves more disorder than a real glass has, and the composition may really crystallise or unmix. VASP then calculated the cells in r²SCAN+rVV10 at one k-point, without spin. A cell counts as relaxed if no force is over 0.15 eV/Å. A learned potential proposes how the ions follow a strain or a field, and directions in which it slides are pinned. That can leave one cell's modulus a fifth too high. The moduli are Voigt's averages, an upper bound. Neighbours are counted within 1.32 times the cation's usual distance to its three nearest anions, and their means are over the cations. The mean bond length averages each kind of bond's median. The formation energy is from the elements' crystals and molecules, whose runs had their own cutoff and k-meshes, with no correction. The electrons' responses are plain r²SCAN's. The spectrum is of independent electrons on a finer mesh, with the empty bands raised by HSE06's shift. Tauc's line is fitted where α is 30,000 to 200,000 per cm, and no gap is given where it ends well below the cells' lowest transitions. The index is at 633 nm, from ε∞ in a finite field, with that spectrum's dispersion.", "check_against_measurements": {"summary": "Against measurements on dense films and bulk glasses of oxides and oxynitrides, this method's mean error, and its root-mean-square error in a change, were: density 1% low and 5% (45 cases); Young's modulus 18% low and 21% (29 cases); index 1% high and 3% (34 cases); dielectric constant κ 3% low and 37% (76 cases); Tauc gap 13% low and 23% (31 cases, and 1 with no value). Over amorphous materials of all sorts, they were 1% high and 2% for 50 bond lengths, and 1% high and 13% for 53 coordination numbers. No formation energy or thermal conductivity was compared.", "properties": {"density": {"bar": "met", "least_change_taken_as_resolved": "12%"}, "Young's modulus": {"bar": "missed, with an error in a change of 21% (23% among films), against a bar of 11% and 64% for predicting no change", "least_change_taken_as_resolved": "26%"}, "refractive index": {"bar": "missed, with an error in a change of 4.1% among films, against a bar of 3.5% and 19% for predicting no change", "least_change_taken_as_resolved": "7%"}, "dielectric constant κ": {"bar": "missed, with an error in a change of 37% (45% among films), against a bar of 15% and 90% for predicting no change", "least_change_taken_as_resolved": "57%"}, "Tauc gap": {"bar": "missed, with an error in a change of 23%, against a bar of 9% and 39% for predicting no change", "least_change_taken_as_resolved": "26%"}, "mean bond length": {"bar": "missed, with an error in a change of 2.7% among films, against a bar of 2% and 22% for predicting no change", "least_change_taken_as_resolved": "4%"}, "mean coordination number": {"bar": "missed, with an error in a change of 13% (15% among films), against a bar of 10% and 69% for predicting no change", "least_change_taken_as_resolved": "17%"}}}, "atoms_in_the_cell": {"Al": 19, "Hf": 9, "O": 63, "Y": 11}, "density_g_per_cm3": 5.241, "youngs_modulus_gpa": 127.827, "mean_coordination": 5.205, "mean_bond_length_angstrom": 2.039, "formation_energy_ev_per_atom": -3.532, "static_dielectric_constant": 12.39, "refractive_index": 1.841, "tauc_gap_ev": 5.936, "bulk_modulus_gpa": 101.743, "shear_modulus_gpa": 49.522, "electronic_dielectric_constant": 3.314, "hse06_gap_between_levels_at_gamma_ev": 5.48, "failures": [], "structure_from_the_learned_potential": {"cubic_cell_side_angstrom": 10.924, "positions_angstrom": {"Al": [[1.154, 3.014, 1.331], [4.966, 2.725, 10.617], [1.153, 5.963, 1.914], [1.798, 9.871, 2.991], [6.985, 10.654, 1.738], [3.263, 0.764, 5.482], [3.42, 4.241, 3.199], [0.789, 8.646, 5.321], [5.942, 10.814, 9.702], [4.942, 5.79, 10.622], [3.44, 7.36, 6.487], [3.377, 7.373, 3.558], [8.833, 8.389, 5.718], [8.793, 2.83, 6.141], [6.344, 3.944, 1.868], [10.342, 0.212, 6.403], [5.065, 5.539, 7.615], [0.481, 8.763, 10.799], [4.066, 1.46, 7.997]], "Hf": [[9.59, 6.202, 10.542], [3.964, 1.118, 2.723], [2.46, 3.872, 6.593], [6.611, 7.248, 1.857], [8.854, 2.405, 1.252], [8.893, 5.504, 3.459], [1.508, 9.846, 8.209], [6.376, 6.958, 5.426], [2.664, 0.54, 10.744]], "O": [[6.918, 8.874, 5.221], [7.538, 9.039, 2.15], [1.679, 3.529, 8.414], [10.508, 7.797, 6.235], [6.191, 5.044, 6.375], [5.315, 10.808, 2.215], [8.08, 0.951, 2.277], [10.554, 0.442, 8.162], [7.947, 3.831, 2.536], [5.871, 7.577, 10.855], [7.249, 2.005, 6.11], [9.101, 1.676, 10.277], [2.625, 8.431, 7.619], [5.907, 5.419, 9.14], [9.238, 3.417, 7.76], [8.705, 8.032, 10.217], [3.592, 4.285, 4.911], [2.85, 10.72, 4.106], [10.915, 8.944, 9.118], [1.202, 1.962, 10.86], [10.091, 1.751, 5.594], [4.842, 7.787, 2.519], [9.025, 7.422, 4.184], [4.071, 4.173, 10.356], [4.399, 10.318, 10.297], [4.682, 1.417, 4.596], [3.953, 1.796, 0.738], [10.887, 5.356, 3.078], [10.357, 9.886, 0.704], [6.58, 2.976, 0.369], [2.765, 5.819, 2.742], [8.438, 5.783, 8.935], [4.324, 0.194, 6.812], [5.856, 5.422, 1.158], [7.145, 10.713, 10.917], [6.816, 6.037, 3.649], [0.942, 10.2, 6.245], [2.523, 0.771, 8.687], [4.314, 3.001, 7.195], [2.024, 9.516, 10.447], [2.397, 8.365, 2.364], [0.109, 5.969, 9.133], [8.946, 10.132, 6.122], [1.24, 4.661, 0.709], [2.253, 2.964, 2.763], [3.424, 6.711, 10.581], [0.32, 7.246, 0.844], [4.437, 7.005, 4.983], [0.723, 4.613, 5.962], [5.241, 7.328, 7.306], [9.078, 4.262, 5.106], [2.322, 0.103, 1.762], [2.249, 7.753, 5.044], [9.158, 4.223, 10.9], [10.597, 2.602, 2.2], [8.049, 7.165, 6.776], [3.288, 5.683, 7.41], [6.877, 10.044, 8.39], [4.977, 3.382, 2.826], [0.282, 9.376, 3.745], [2.052, 2.045, 5.707], [5.36, 1.599, 9.245], [8.672, 6.538, 1.625]], "Y": [[9.993, 5.798, 7.142], [7.039, 7.562, 8.84], [9.634, 8.571, 2.324], [7.718, 3.798, 9.333], [5.589, 3.29, 5.241], [0.344, 3.182, 4.349], [3.893, 8.565, 0.617], [9.09, 10.305, 9.804], [2.121, 5.271, 9.643], [6.65, 10.734, 6.255], [10.868, 2.378, 9.035]]}}, "structure_relaxed_by_dft": {"cubic_cell_side_angstrom": 10.916, "positions_angstrom": {"Al": [[1.144, 3.017, 1.332], [4.97, 2.721, 10.616], [1.168, 5.981, 1.905], [1.791, 9.851, 2.988], [6.968, 10.648, 1.735], [3.267, 0.752, 5.476], [3.421, 4.23, 3.191], [0.79, 8.638, 5.324], [5.935, 10.81, 9.691], [4.936, 5.796, 10.618], [3.447, 7.354, 6.474], [3.371, 7.359, 3.556], [8.819, 8.38, 5.717], [8.787, 2.832, 6.136], [6.343, 3.952, 1.872], [10.341, 0.21, 6.413], [5.06, 5.516, 7.609], [0.479, 8.753, 10.781], [4.065, 1.476, 7.994]], "Hf": [[9.576, 6.196, 10.543], [3.944, 1.112, 2.715], [2.466, 3.871, 6.582], [6.597, 7.249, 1.857], [8.837, 2.408, 1.247], [8.894, 5.499, 3.447], [1.511, 9.837, 8.214], [6.378, 6.939, 5.425], [2.656, 0.543, 10.733]], "O": [[6.92, 8.858, 5.228], [7.526, 9.037, 2.152], [1.7, 3.513, 8.41], [10.497, 7.789, 6.229], [6.2, 5.029, 6.374], [5.293, 10.784, 2.194], [8.045, 0.965, 2.291], [10.564, 0.438, 8.169], [7.946, 3.836, 2.532], [5.861, 7.573, 10.847], [7.246, 2.003, 6.111], [9.082, 1.686, 10.258], [2.633, 8.432, 7.596], [5.896, 5.422, 9.136], [9.229, 3.429, 7.75], [8.694, 8.032, 10.223], [3.598, 4.276, 4.902], [2.852, 10.696, 4.101], [10.905, 8.917, 9.1], [1.194, 1.967, 10.852], [10.091, 1.752, 5.611], [4.831, 7.794, 2.527], [9.005, 7.415, 4.177], [4.077, 4.173, 10.352], [4.393, 10.314, 10.281], [4.673, 1.42, 4.583], [3.95, 1.791, 0.732], [10.886, 5.368, 3.065], [10.356, 9.885, 0.7], [6.584, 2.974, 0.378], [2.772, 5.805, 2.738], [8.42, 5.782, 8.943], [4.33, 0.208, 6.811], [5.851, 5.424, 1.158], [7.139, 10.707, 10.909], [6.808, 6.023, 3.639], [0.945, 10.191, 6.241], [2.525, 0.777, 8.676], [4.329, 3.019, 7.195], [2.013, 9.519, 10.424], [2.364, 8.332, 2.355], [0.108, 5.934, 9.129], [8.943, 10.122, 6.134], [1.236, 4.663, 0.712], [2.263, 2.945, 2.747], [3.412, 6.71, 10.59], [0.311, 7.238, 0.827], [4.441, 6.992, 4.972], [0.723, 4.611, 5.961], [5.238, 7.311, 7.293], [9.071, 4.253, 5.09], [2.315, 0.088, 1.757], [2.252, 7.748, 5.036], [9.142, 4.217, 10.901], [10.58, 2.607, 2.204], [8.044, 7.149, 6.775], [3.285, 5.678, 7.398], [6.872, 10.035, 8.384], [4.976, 3.376, 2.817], [0.275, 9.369, 3.749], [2.06, 2.041, 5.699], [5.367, 1.604, 9.239], [8.655, 6.536, 1.62]], "Y": [[9.982, 5.791, 7.149], [7.027, 7.562, 8.832], [9.622, 8.572, 2.314], [7.704, 3.794, 9.322], [5.602, 3.285, 5.219], [0.347, 3.171, 4.349], [3.89, 8.575, 0.625], [9.078, 10.295, 9.792], [2.126, 5.257, 9.641], [6.648, 10.726, 6.247], [10.858, 2.394, 9.026]]}}, "run_times": ["melt and quench on the learned potential PET-MAD-S 1.6 (with VASP's single points, to correct its pressure), 6 runs (99 to 102 atoms): 3,064 to 4,604 s each on 4 vCPUs (Intel Xeon).", "r²SCAN+rVV10 relaxation in VASP, 6 runs (99 to 102 atoms): 276 to 887 s each on 16 vCPUs (AMD EPYC, Intel Xeon).", "r²SCAN response to a field in VASP, 4 runs (99 to 102 atoms): 790 to 992 s each on 16 vCPUs (AMD EPYC, Intel Xeon).", "r²SCAN+rVV10 force constants in VASP, 4 runs (99 to 102 atoms): 483 to 753 s each on 16 vCPUs (AMD EPYC, Intel Xeon).", "r²SCAN+rVV10 elastic constants in VASP, 6 runs (99 to 102 atoms): 701 to 1,122 s each on 16 vCPUs (AMD EPYC, Intel Xeon).", "HSE06 levels in VASP, 4 runs (99 to 102 atoms): 127 to 223 s each on 16 vCPUs (AMD EPYC, Intel Xeon).", "r²SCAN optical spectrum in VASP, 4 runs (99 to 102 atoms): 735 to 1,131 s each on 16 vCPUs (AMD EPYC)."]}